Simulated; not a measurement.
{"property": "how strain changes a hop's barrier", "host": "zinc-blende GaSb", "formula": "GaSb", "defect": "an interstitial Cr", "symbol": "Cr_i", "method": "Plane-wave PAW DFT, in a supercell of 256 sites with one k-point away from Γ, Gaussian smearing of 0.01 eV and no symmetry, at 0 K and without vibrations, dispersion or spin–orbit coupling. The starts are the lowest form and the highest saddle of the lowest path for long-range travel that a search with elastic bands had found in r²SCAN, without strain and with an older build. r²SCAN relaxed the atoms to 0.005 eV/Å without strain, and to 0.01 at each strain of the series. The saddle, to twice those forces, came from a minimum-mode search that tested its curvature and order once but not its ends, and was mostly followed by relaxations across that mode and our own Newton steps along it. HSE06 and PBEsol each moved the atoms again, without strain. Each method has its own lattice and elastic constants, and its cutoff's middle is 570 eV in r²SCAN, 390 eV in HSE06 and 390 eV in PBEsol. Each relaxed cell was searched for lower electronic states, with an open shell's net spin held. A strained one starts from the unstrained structure and magnetic order, so another form may come lower under strain. Dipoles come from the stress less the perfect supercell's, averaged over the defect's own symmetry. Charged formation energies have Kumagai and Oba's correction, with r²SCAN's static permittivity and its slope in the strain. Their dipoles take the band edge's own slope, in place of the program's estimated offset. A barrier is a plain difference of energies.", "known_error": "This kind missed its check against measurements. The main methods missed five measured migration volumes, all small, by 93% of their mean size on average. Only one was in a host with a gap, germanium, where r²SCAN has the right sign but over twice the size. No saddle's anisotropy was checked. A migration volume can depend on the supercell's size, mostly in oxides and Ge. In r²SCAN a larger supercell changed 13 of 77 migration volumes by over 10% and 0.5 Å³, with a median of 19% among those. Ten of them were among the 32 in oxides, and two among the five in Ge.", "definitions": "Strain and stress are positive in tension. The conventional cell's a lies along x and its b in the plane of x and y, and tensors are listed as xx, yy, zz, yz, xz and xy. The elastic dipole is minus the formation energy's slope in the strain, with the atoms' chemical potentials fixed. The relaxation volume is that energy's slope in the pressure, where 1 Å³ is 6.24 meV/GPa. It's the crystal's change of volume at a fixed number of sites. An atom's listed neighbours are only its nearest, and may leave out bonds that are over about a tenth longer. A charged defect's values depend on where its electrons go, and have the Fermi level tied to the valence band's top unless they name the conduction band. Where a strain splits either edge, dipoles and slopes take its mean. The barrier is the saddle's energy over the lowest form's, which needn't lie beside it, and leaves out the defect's formation. The migration dipole is the saddle's less the mean over the lowest form's orientations, and a positive migration volume means that pressure raises the barrier. Under biaxial strain the crystal is a film on the named plane with a free face, and under uniaxial stress a bar along the named direction with free sides, both by linear elasticity. Slopes are for the printed orientation under each equivalent plane or direction. The series takes at each sign the one that lowers the energy most, as if the defect could turn, and does so for the form and the saddle separately, so it gives the easiest copy of this hop, which needn't be enough for long-range travel. The barrier's slopes hold only while a strain splits the lowest form's orientations by less than kT.", "notes": ["This charge needn't be the stable one at a given Fermi level."], "host_crystal": {"space_group": "F-43m", "a_b_c_Å": {"r²SCAN": [6.132, 6.132, 6.132], "HSE06": [6.141, 6.141, 6.141], "PBEsol": [6.111, 6.111, 6.111]}, "volume_per_atom_Å3": {"r²SCAN": 28.82, "HSE06": 28.94, "PBEsol": 28.53}, "bulk_modulus_GPa": {"r²SCAN": 54, "HSE06": 54, "PBEsol": 48}, "elastic_constants_in_r²SCAN_GPa": {"C11": 87, "C12": 37, "C44": 44}, "band_gap_eV": {"r²SCAN": 0.42, "HSE06": 0.73}, "gap_under_pressure_meV_per_GPa": {"r²SCAN": 141.1, "HSE06": 153.1}}, "lowest_form": {"charge": 1, "net_spin_μB": 5, "structure_in_r²SCAN": {"point_group_within_0.04_Å": "-43m", "in_words": "One Cr lies between the sites, with 4 Ga at 2.75 Å and 6 Sb at 3.09 Å. The largest moments, in μB, are 4.11 on Cr.", "nearest_atoms_Å": ["Cr 0.00 0.00 0.00", "Ga -1.58 -1.59 -1.59", "Ga 1.59 1.59 -1.59", "Ga 1.59 -1.59 1.59", "Ga -1.58 1.59 1.59", "Sb 0.00 0.00 3.09", "Sb 0.00 0.00 -3.09", "Sb 0.00 -3.09 0.00", "Sb 3.09 0.00 0.00", "Sb -3.09 0.00 0.00", "Sb 0.00 3.09 0.00"]}, "Bader_charges_and_volumes_in_r²SCAN": "Cr +0.72 e and 14.9 Å³; the perfect host's Ga +0.38 e and 20.9 Å³; the perfect host's Sb -0.38 e and 36.8 Å³", "elastic_dipole_eV": {"r²SCAN": [4.2, 4.2, 4.2, 0.0, 0.0, 0.0], "HSE06": [4.2, 4.2, 4.2, 0.0, 0.0, 0.0]}, "relaxation_volume_Å3": {"r²SCAN": 12.5, "HSE06": 12.5}, "relaxation_volume_with_the_Fermi_level_at_the_conduction_band_Å3": {"r²SCAN": 35.1, "HSE06": 37.1}}, "saddle": {"charge": 1, "net_spin_μB": 5, "structure_in_r²SCAN": {"point_group_within_0.04_Å": "3m", "in_words": "One Cr lies between the sites, with 3 Ga at 2.69 Å and 3 Sb at 2.69 Å. The largest moments, in μB, are 4.01 on Cr, 0.14 on Sb, 0.14 on Sb and 0.14 on Sb.", "nearest_atoms_Å": ["Cr 0.00 0.00 0.00", "Sb -0.99 -0.99 2.30", "Ga 0.63 0.63 -2.53", "Ga 0.63 -2.53 0.63", "Sb 2.30 -0.99 -0.99", "Ga -2.53 0.63 0.63", "Sb -0.99 2.30 -0.99"]}, "Bader_charges_and_volumes_in_r²SCAN": "Cr +0.65 e and 16.2 Å³", "elastic_dipole_eV": {"r²SCAN": [6.3, 6.3, 6.3, -0.5, -0.5, -0.5], "HSE06": [6.3, 6.3, 6.3, -0.7, -0.7, -0.7]}, "relaxation_volume_Å3": {"r²SCAN": 18.8, "HSE06": 18.9}, "relaxation_volume_with_the_Fermi_level_at_the_conduction_band_Å3": {"r²SCAN": 41.4, "HSE06": 43.4}}, "hop": {"largest_moves_between_its_ends": "Cr by (1.5, 1.5, 1.5) Å", "barrier_eV": {"r²SCAN": 0.36, "HSE06": 0.4, "PBEsol": 0.31}, "migration_dipole_eV": {"r²SCAN": [2.1, 2.1, 2.1, -0.5, -0.5, -0.5], "HSE06": [2.1, 2.1, 2.1, -0.7, -0.7, -0.7], "PBEsol": [2.0, 2.0, 2.0, -0.2, -0.2, -0.2]}, "migration_volume_Å3": {"r²SCAN": 6.3, "HSE06": 6.3, "PBEsol": 6.7}, "slopes_of_the_barrier": {"meV_per_%_of_biaxial_strain": {"(0 0 1), (0 1 0), (1 0 0)": {"r²SCAN": -24, "HSE06": -24, "PBEsol": -21}}, "meV_per_%_of_strain_under_uniaxial_stress": {"[1 1 0], [0 1 1], [1 0 1]": {"r²SCAN": -7, "HSE06": -5, "PBEsol": -8}, "[1 -1 0], [1 0 -1], [0 1 -1]": {"r²SCAN": -17, "HSE06": -19, "PBEsol": -12}}}, "classical_rates_with_an_assumed_prefactor_of_1e13_per_s": {"at_400_°C": {"log10_of_hops_per_s": {"r²SCAN": 10.3, "HSE06": 10.0, "PBEsol": 10.6}, "factor_at_1_GPa_of_pressure": {"r²SCAN": 0.51, "HSE06": 0.51, "PBEsol": 0.49}, "range_of_the_methods_in_decades": 0.7}}}, "agreement_of_the_methods": "Each of the defect's volumes and slopes has 2 to 3 methods. Of the 8 that aren't close to zero, they agree on every sign, and their range is a median 6% of the largest size.", "series_in_r²SCAN": {"hydrostatic_pressure": {"volume_change_%": [-1.5, 0.0, 1.5], "pressure_GPa": [0.83, 0.0, -0.77], "lowest_form": {"mean_distance_from_Cr_to_its_4_nearest_Ga_Å": [2.733, 2.747, 2.756]}, "saddle": {"mean_distance_from_Cr_to_its_3_nearest_Ga_Å": [2.669, 2.687, 2.7]}, "barrier_eV": [0.392, 0.36, 0.328]}, "biaxial_strain_on_(0 0 1)_unless_another_is_named": {"strain_%": [-2.0, -1.0, 0.0, 1.0, 2.0], "stress_GPa": [-1.99, -0.96, 0.0, 0.89, 1.71], "volume_change_per_unit_strain": 1.15, "lowest_form": {"mean_distance_from_Cr_to_its_4_nearest_Ga_Å": [2.73, 2.738, 2.747, 2.756, 2.765]}, "saddle": {"mean_distance_from_Cr_to_its_3_nearest_Ga_Å": [2.659, 2.677, 2.687, 2.697, 2.715]}, "barrier_eV": [0.412, 0.385, 0.36, 0.337, 0.317]}, "uniaxial_stress_along_[1 1 0]_unless_another_is_named": {"strain_%": [-1.0, 0.0, 1.0], "stress_GPa": [-0.92, 0.0, 0.87], "volume_change_per_unit_strain": 0.56, "lowest_form": {"mean_distance_from_Cr_to_its_4_nearest_Ga_Å": [2.743, 2.747, 2.751]}, "saddle": {"direction": ["[1 1 0]", null, "[1 -1 0]"], "mean_distance_from_Cr_to_its_3_nearest_Ga_Å": [2.685, 2.687, 2.695]}, "barrier_eV": [0.366, 0.36, 0.344]}}, "run_times": ["r²SCAN relaxation and search for lower states of the perfect supercell, in the DFT code (256 atoms): 449 s on 32 vCPUs (AMD EPYC).", "r²SCAN relaxation and search for lower states, in the DFT code (257 atoms): 1,561 s on 32 vCPUs (Intel Xeon 6975P-C).", "r²SCAN relaxations and searches for lower states under strain of the perfect supercell, in the DFT code, 4 runs (256 atoms): 1,095 to 2,344 s each on 32 vCPUs (AMD EPYC, Intel Xeon).", "r²SCAN relaxations and searches for lower states under strain, in the DFT code, in which at least one calculation stopped for want of memory (257 atoms): 5,217 s on 32 vCPUs (AMD EPYC 9755).", "r²SCAN relaxations and searches for lower states under strain, in the DFT code (257 atoms): 5,460 s on 32 vCPUs (AMD EPYC).", "r²SCAN saddle search and search for lower states, in the DFT code (257 atoms): 7,152 s on 32 vCPUs (Intel Xeon 6975P-C).", "r²SCAN saddle searches and searches for lower states under strain, in the DFT code, in which at least one calculation stopped for want of memory (257 atoms): 1,398 s on 32 vCPUs (AMD EPYC 9755).", "r²SCAN saddle searches and searches for lower states under strain, in the DFT code (257 atoms): 8,645 s on 32 vCPUs (AMD EPYC).", "HSE06 relaxation and search for lower states of the perfect supercell, in the DFT code (256 atoms): 101 s on one H100.", "HSE06 relaxation and search for lower states, in the DFT code (257 atoms): 120 s on one H100.", "HSE06 saddle search and search for lower states, in the DFT code (257 atoms): 160 s on one H100.", "PBEsol relaxation and search for lower states of the perfect supercell, in the DFT code (256 atoms): 371 s on 32 vCPUs (AMD EPYC 9755).", "PBEsol relaxation and search for lower states, in the DFT code (257 atoms): 654 s on 32 vCPUs (Intel Xeon 6975P-C).", "PBEsol saddle search and search for lower states, in the DFT code (257 atoms): 1,168 s on 32 vCPUs (AMD EPYC 9755)."]}